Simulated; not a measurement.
{"formula": "Ag2BeSnSe4", "space_group": "I-4", "property": "point defect", "of": {"defect": "Sn vacancy"}, "method": {"name": "HSE06 supercell at one k-point, with the atoms held where r²SCAN+rVV10 left them after a search in PBEsol, and corrected for its size", "program": "VASP 6.6.1, with our DFT code for the band gap and the permittivities, our DFT code for the step to the valence-band top, and pydefect 0.10.1 for the correction", "known_error": "This sort of defect wasn't checked systematically, but donors' levels deeper than 0.1 eV were 0.3 eV from measured ones on average, and anion vacancies' 0.5 eV. Any check of this hybrid's levels against measurement, here or in the notes, used r²SCAN's step from the supercell's highest filled level to the valence-band top. None was repeated with the hybrid's own step, which is used here. That step is calculated in our DFT code, and is taken to be the same in VASP."}, "notes": ["Charges from +4 to −4 were calculated, in a supercell of 48 atoms whose images lie 10.9 Å apart. There, at one mean-value k-point, away from Γ, VASP relaxed 54 defect structures with PBEsol, and then, with r²SCAN+rVV10, the best at each charge that the defect held. A relaxation stops, often at its first step in the second functional, once it is predicted to gain under 4 meV more in the first or 8 meV in the second, and that gain is counted. One that runs out of steps may have up to 50 meV left. The size correction (after Kumagai and Oba) uses a static permittivity of 10.9 to 11.1 by axis.", "The remaining notes are on the crystal's structure and ground state.", "r²SCAN+rVV10 puts Cu's and Ag's filled d levels too high, so such a compound's gap is typically 0.6 to 1.1 eV too narrow, and can close."], "caution": "Some of these results are doubtful; see the notes after them.", "structure": {"cell": {"a": 5.965, "c": 10.844}, "sites": [["Ag", "2a", 0, 0, 0], ["Ag", "2c", 0, 0.5, 0.25], ["Be", "2b", 0, 0, 0.5], ["Sn", "2d", 0, 0.5, 0.75], ["Se", "8g", 0.2159, 0.227, 0.6127]], "relaxed_in": "r²SCAN+rVV10", "starting_structure": "a calculated one from the Alexandria database"}, "values": {"host_band_gap_eV": 1.43, "stable_charges": null, "transition_levels": [{"charges": "+2/+1", "above_valence_band_eV": 0.4, "below_conduction_band_eV": 1.04}, {"charges": "+1/0", "above_valence_band_eV": 0.44, "below_conduction_band_eV": 1.0}, {"charges": "0/-2", "above_valence_band_eV": null, "below_conduction_band_eV": null}]}, "ground_state": {"method": "r²SCAN+rVV10", "program": "our DFT code", "energy_above_hull_meV_per_atom": 15, "magnetic_order": "none"}, "notes_on_the_results": {"notes": ["VASP then ran HSE06 on seven of the defect's structures and on the perfect cell, with the atoms held. Those are the states that were stable in r²SCAN or might become so, and the hybrid hasn't tested any other charge. The valence-band top is the perfect cell's highest level, moved by HSE06's own step from its k-point to the true top, and the gap of 1.4 eV is HSE06's by our DFT code. These values leave out spin–orbit coupling, which narrows the ground state's gap by 0.04 eV. The step from the perfect cell's highest filled level to the valence-band top is 0.19 eV, by two HSE06 runs in our DFT code on r²SCAN+rVV10's structures: the perfect supercell at its one k-point, and the crystal's own cell on a k-mesh. Having only one k-point shifts that level, usually downwards through the exact exchange, and counting the step from it cancels that error.", "A hybrid can put a charge's structures and spins in another order than r²SCAN+rVV10 does, and tends to favour bonds between anions. So any other one that r²SCAN+rVV10 had relaxed was to be repeated too, if by r²SCAN+rVV10's differences of energy it would come within 0.2 eV of being stable in HSE06, within 0.5 eV at a charge that HSE06 hadn't yet run, or within 0.8 eV where it has more such bonds than r²SCAN+rVV10's choice. That added five runs, at a charge of +1, 0 and −2. For the charge of −2, a state with one more such bond and no unpaired electron lies 0.22 eV below the first one that HSE06 ran, and takes its place. r²SCAN+rVV10 had put it about as low as its own choice.", "The level (+2/+1) lies 0.40 eV above the valence-band top and 1.04 eV below the conduction-band bottom. (+1/0) lies 0.44 eV above the valence-band top and 1.00 eV below the conduction-band bottom.", "At a charge of −2, one Se atom nearby moves 1.4 Å towards the site, and then has 1 Se at 2.45 Å and 2 Ag at 2.54 Å. At a charge of 0, one Se atom nearby moves 2.0 Å towards the site, and then has 2 Se at 2.43 Å and 1 Ag at 2.68 Å. At a charge of +1, with one unpaired electron and 52% of the atoms' spin on one Se, one Se atom nearby moves 2.1 Å, into the empty site, and then has 2 Se at 2.43 Å and 1 Ag at 2.81 Å. At a charge of +2, one Se atom nearby moves 2.5 Å, into the empty site, and then has 3 Se at 2.42 to 2.45 Å.", "At a charge of −2 at least one starting structure didn't settle, or rearranged the whole cell, and is left out. At a charge of −2 or above, the vacancy's holes can bond the anions around it in many ways. So further starting structures brought those anions together, or moved one towards the empty site. The most promising new structures, if any, were also relaxed in r²SCAN+rVV10, and count where it finds them clearly lower. A still lower one isn't ruled out.", "At a charge of +1 and +2 it has in effect become Se on Sn's site beside a vacancy of Se. No barrier to that change was calculated, so a plain vacancy may persist, with other levels. Only the nearest neighbours are listed, so longer bonds may be left out.", "The closed shell at a charge of −4 didn't come out stable, but may be, since in r²SCAN the size correction and the valence-band top's move to HSE06's come to over two thirds of its level's height.", "The study in r²SCAN has these doubts, which the hybrid hasn't tested. With the Fermi level at the conduction-band bottom, Be on Sn's site and a distant vacancy of Be together may cost less, so there this vacancy may turn into such a pair. With the Fermi level at the conduction-band bottom, Ag on Sn's site and a distant vacancy of Ag together may cost less, so there this vacancy may turn into such a pair.", "The charge +1 is stable by only 0.02 eV, which is within this method's error, so it may not be stable at all.", "Separate calculations, on this crystal or similar ones, suggest that, at a charge of −1, −2, −3 or −4, the vacancy may have a lower structure than this search found, in which an atom of another element has left its own site for the empty one. So the values that this is estimated to change most aren't given, and others may be off by some tenths of an eV. The other values and notes are for the structures that were found, which may persist behind a barrier that wasn't calculated."]}, "run_times": {"this_property": ["Our DFT code, r²SCAN single point, 2 runs (8 atoms): 10 s (4×4×4 k-mesh) and 19 s (200 k-points) on 4 vCPUs (AMD EPYC).", "Our DFT code, r²SCAN single point with band energies, 3 runs (8 atoms): from 12 s (5×5×5 k-mesh, bands at 4 k-points) to 32 s (128 k-points, bands at 97 k-points) on 4 vCPUs (AMD EPYC), summing to 59 s.", "Our DFT code, HSE06 single point with band energies (8 atoms, 75 k-points, bands at 2 k-points): 68 s on 16 vCPUs (AMD EPYC).", "Our DFT code, r²SCAN DFPT Γ-point phonons, permittivity and Born charges with their ground state (8 atoms, 128 k-points, 9×9×9 k-mesh for the density and further k-points of its own for the field's response): 1.9 min on 16 vCPUs (AMD EPYC).", "pydefect, finite-size charge corrections, 69 runs: 2 to 3 s each on 4 vCPUs, summing to 2.5 min.", "Our DFT code, HSE06 single point of the perfect supercell for the step to the valence-band top (48 atoms, 1 k-point): 16 s on 16 vCPUs (Intel Xeon).", "Our DFT code, HSE06 single point with band edges for the step to the valence-band top (8 atoms, 125 k-points): 14 s on 16 vCPUs (Intel Xeon).", "Its runs, timed or not, include those on the perfect crystal, and the semilocal search for the defect's structures."]}}